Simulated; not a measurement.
{"formula": "Ba4HfP4", "space_group": "P-43n", "property": "relaxed structure and formation energy", "method": {"name": "r²SCAN+rVV10", "program": "dft"}, "notes": ["A learned potential took the relaxation's first steps, and DFT finished it. No distortion of lower symmetry was looked for, except any that an order of spins or orbitals brings, so the crystal may be unstable against one.", "The values with spin–orbit coupling rest on a further run, with no atom moved. All the others leave it out.", "The hull is built from a list of measured and predicted phases of these elements, in the same method. Most of those were relaxed by a learned potential and then loosely by DFT, which in a few left the potential's cell as it was.", "In our tests the cohesive energies of 22 transition metals missed by 0.4 eV per atom on average, and a compound carries its elements' errors in proportion.", "A label such as Ba1 counts that element's sites, in the structure's order.", "The formation energy is relative to bcc Ba, hcp Hf and black P (measured enthalpies usually start from red P or else from white P, which lies higher).", "Our list of phases has no other structure of this formula, so none was compared.", "The gap in r²SCAN+rVV10 is typically 20 to 30% too narrow, by our tests."], "values": {"formation_energy_eV_per_atom": -1.335, "energy_above_hull_meV_per_atom": 0, "cohesive_energy_eV_per_atom": 4.64, "band_gap_eV": 1.41, "gap_is_direct": true, "least_direct_gap_eV": 1.41, "density_g_per_cm3": 4.79, "volume_Å3_per_atom": 32.8, "magnetic_order": "none", "formation_energy_with_spin_orbit_eV_per_atom": -1.336, "band_gap_with_spin_orbit_eV": 1.38, "least_direct_gap_with_spin_orbit_eV": 1.38, "dimensions_of_bonding": 3, "is_polar": false, "nearest_neighbours_Å": {"Hf–P": 2.49, "Ba–P": 3.22}, "neighbours": {"Ba1": "6 P (3 at 3.26 and 3 at 3.54 Å) and 1 Hf at 3.49 Å [BaP₆ octahedron, angles 70 to 99°]", "Ba2": "6 P at 3.22 to 3.57 Å and 1 Hf at 3.46 Å [BaP₆ octahedron, uneven bonds, angles 69 to 104°]", "Hf1": "4 P at 2.49 Å [HfP₄ tetrahedron]", "Hf2": "4 P at 2.49 Å [HfP₄ tetrahedron]", "P1": "1 Hf at 2.49 Å and 6 Ba (3 at 3.25 and 3 at 3.54 Å)", "P2": "1 Hf at 2.49 Å and 6 Ba at 3.22 to 3.57 Å"}, "lowest_mixture_of_other_formulas": [{"formula": "Ba4P3", "space_group": "Pbam", "share_of_atoms": 0.778, "formation_energy_eV_per_atom": -1.28, "structure_is_from": "the Materials Project"}, {"formula": "HfP", "space_group": "P6_3/mmc", "share_of_atoms": 0.222, "formation_energy_eV_per_atom": -1.456, "structure_is_from": "the Materials Project"}], "energy_above_that_mixture_meV_per_atom": -16}, "structure": {"cell": {"a": 13.317}, "sites": [["Ba", "8e", 0.1511, 0.1511, 0.1511], ["Ba", "24i", 0.0895, 0.3492, 0.8621], ["Hf", "2a", 0, 0, 0], ["Hf", "6c", 0.25, 0.5, 0], ["P", "8e", 0.3921, 0.3921, 0.3921], ["P", "24i", 0.1066, 0.3529, 0.6145]], "relaxed_in": "r²SCAN+rVV10", "before_relaxation": {"source": "a guess, made by putting other elements into another crystal's structure, and relaxing or resizing it with learned potentials", "space_group": "P-43n", "cell": {"a": 13.37}, "sites": [["Ba", "8e", 0.1506, 0.1506, 0.1506], ["Ba", "24i", 0.0913, 0.3498, 0.8618], ["Hf", "2a", 0, 0, 0], ["Hf", "6c", 0.25, 0.5, 0], ["P", "8e", 0.3919, 0.3919, 0.3919], ["P", "24i", 0.1067, 0.3536, 0.6149]]}}, "notes_on_the_results": {"notes": ["Through its 6 P, each Ba shares a face with 1 Hf, edges with 12 Ba, and corners with 6 Ba (Ba–P–Ba 158 to 167°) and 3 Hf. Through its 4 P, each Hf shares faces with 4 Ba, and corners with 12 Ba.", "The relaxed crystal is itself among the listed phases, one built by analogy with a form of Ba₄TiP₄.", "No moments survive from a start with parallel spins.", "The band gap is direct, at Γ."], "on_the_method": {"known_error": "On compounds with a large volume per atom in our tests, it missed measured formation enthalpies by 0.06 eV per atom and volumes by 1.7% on average. Its competing phases and elements may have used any of our builds. Put on one zero, their energies agreed within 0.13 meV per atom in nine of ten, but about one magnetic run in fifty ended in another state."}}, "run_times": {"relaxation_and_ground_state": ["The learned potential PET-MAD, first guess at the structure, which DFT may not use (72 atoms): 13 s on 4 vCPUs (AMD EPYC).", "r²SCAN+rVV10 single point, 3 runs (72 atoms): from 19 s (4 k-points) to 44 s (3×3×3 k-mesh) on 16 vCPUs (Intel Xeon), summing to 1.7 min.", "r²SCAN+rVV10 relaxation (72 atoms, 4 k-points, 4 steps): 52 s on 16 vCPUs (Intel Xeon).", "r²SCAN+rVV10 single point with band energies, 3 runs (72 atoms, 4 k-points): from 14 s (bands at 2 k-points) to 40 s (bands at 6 k-points) on 16 vCPUs, summing to 93 s.", "r²SCAN+rVV10+SOC single point with band energies (72 atoms, 4 k-points, bands at 4 k-points): 3.7 min on 16 vCPUs (Intel Xeon).", "Together these used 2.1 vCPU-hours."]}}